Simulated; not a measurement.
{"formula": "SbAs", "space_group": "R3m", "property": "the band gap in LAK, TASK, mTASK or HLE17, semilocal stand-ins for a hybrid", "method": {"name": "a meta-GGA made for gaps, starting from the crystal as relaxed in r²SCAN+rVV10", "program": "VASP 6.6.1", "settings": {"functional": "LAK"}, "run_in": "LAK", "in_general": "Each meta-GGA is self-consistent on the ground state's structure and magnetic order, without spin–orbit coupling. Against measured gaps, our mean signed errors for s–p semiconductors and for insulators over 4.5 eV were: TASK +0.1 and −0.5 eV, mTASK +0.4 and +0.5, LAK −0.2 and −2.4, HLE17 −0.3 and −1.7, and r²SCAN −0.6 and −2.5. All were low for oxides with empty d shells, and TASK averaged −0.7 in oxides and fluorides. VASP gives the levels, and our own scripts find the band edges. Any check in GPAW calls Libxc through a wrapper of our own for LAK and HLE17, and makes some of its PAW files afresh.", "caveats": ["SbAs is usually described with Sb and As sharing the one site of arsenic's structure. This is an ordered model of it, in R3m."]}, "structure": {"cell": {"a": 4.056, "c": 10.891}, "sites": [["Sb", "3a", 0, 0, 0.232], ["As", "3a", 0, 0, 0.771]], "relaxed_in": "r²SCAN+rVV10", "starting_structure": "a guess, made by ordering Sb and As on the sites of arsenic's structure, in the cell of an entry of the Crystallography Open Database"}, "values": {"band_gap_in_LAK_in_eV": 0, "excess_of_the_least_direct_gap_over_the_band_gap_in_LAK_in_eV": null}, "notes_on_the_results": {"notes": ["Band gap in LAK, by VASP, on the structure that r²SCAN+rVV10 gave: none, as the valence and conduction bands overlap, by at least 0.53 eV. The valence bands' top is at a point near k = (0.17, 0, 0.77), and the conduction bands' bottom at the zone-boundary point k = (0.5, 0, 0.5). Here k is in the reciprocal axes of the conventional cell.", "Band gap in r²SCAN+rVV10 itself, by our DFT code in the ground state: none, as the valence and conduction bands overlap, by at least 0.56 eV. The valence bands' top is at a point near k = (0.17, 0.01, 0.75), and the conduction bands' bottom at a point near k = (0.49, 0.02, 0.5)."]}, "run_times": {"this_calculation": ["VASP, LAK ground state and band-edge search (2 atoms, 432 k-points): 77 s on 16 vCPUs (AMD EPYC)."]}}